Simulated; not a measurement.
{"material": "amorphous SiO₂/largely crystalline HfO₂ with an oxide layer of 75% Mg and 25% Zr", "family": "dipole layers between amorphous silica and largely crystalline hafnia", "design": {"dopant": "Zr", "codopant": "Mg", "share": 75}, "added_cations_1e14_per_cm2": {"Mg": 5.44, "Zr": 1.81}, "method": "Learned potentials made this structure. NEP89 quenched the two films, and PET-MAD relaxed them, and then, with every mass set to 25 u, melted the middle of the stack at 5000 K, held it at 3200 K for 4.5 ps, cooled it to 1400 K in 9 ps and then to 100 K, and relaxed it. r²SCAN at 500 eV (PAW, Γ point, dipole correction) then relaxed it for up to 12 steps, towards 0.12 eV/Å. Atoms tagged 0 stayed where the potentials put them, and those tagged 2 moved as one body. The undoped stacks' and crystalline oxides' values were calculated beforehand in the DFT code, with the same PAW files. A threshold shift is the vacuum step of a blank, which is the same stack with a layer of HfO₂, less this stack's.", "check_against_measurements": "This method missed its check: for six elements, differences between mean shifts were 0.32 V off, where 0.25 was allowed and predicting no change gives 0.44. That supports a large change's direction, and not its size. The other quantities are unchecked. No measured shift was compared for Zr.", "limits": "There is no silicon channel, gate metal or fixed charge, and the layer was put at the interface by hand. The potentials have no explicit long-range electrostatics. PET-MAD's energies favour large dipoles more than r²SCAN's do, so it probably exaggerates differences between layers. The slab's free faces can set its gap. The melt's height is fixed by an assumed volume for each oxide, which the added thickness mostly repeats.", "note": "This is one small glass. Its step scatters from glass to glass by 0.6 to 1.2 V, depending on the layer, so only the mean of many is a prediction. A state's shares are as the DFT code divides it among the atoms, and another division would give other shares.", "zero_of_the_shifts": "The blank only adds HfO₂ to HfO₂, which should shift nothing, yet its vacuum step lies 0.26 ± 0.05 V from that of the stack with no layer, for an unknown cause. So the zero of these shifts is unsure by about that much, and those from the blank were mostly more negative than the measured ones. This layer's mean shift is negative from the blank and positive from the stack with no layer, so the calculation doesn't show which way it moves a threshold.", "threshold_shift_of_all_cells_V": {"mean": -0.155, "standard_error": 0.074, "cells": 128, "mean_from_the_stack_with_no_layer": 0.11}, "r2SCAN": {"vacuum_step_hafnia_less_silica_eV": -0.901, "slab_gap_eV": 4.193, "highest_filled_state_shares": {"O": 0.95, "Si": 0.0, "Hf": 0.04, "Mg": 0.0, "Zr": 0.0}, "lowest_empty_state_shares": {"O": 0.43, "Si": 0.02, "Hf": 0.09, "Mg": 0.03, "Zr": 0.43}, "threshold_shift_V": -0.19, "largest_force_left_eV_per_angstrom": 0.098, "dopants": {"Mg": {"effective_coordination_number": 3.96, "oxygen_bond_angstrom": 1.994, "share_of_its_oxygens_on_Si": 0.32, "share_of_its_oxygens_on_Hf": 0.58}, "Zr": {"effective_coordination_number": 4.06, "oxygen_bond_angstrom": 2.031, "share_of_its_oxygens_on_Si": 0.44, "share_of_its_oxygens_on_Hf": 0.56}}, "Si_O_Si_bridges": 44, "oxygens_on_one_Si": 8, "O_O_bonds": 0}, "structure_from_the_learned_potentials": {"cell_angstrom": [10.5, 10.5, 28.0], "elements": "O O O Si O O Si Si O O O O O O Si O O Si Si O O O Si O O Si Si Si Si O O O Si Si O O O O O O O O O Si O Si O O O O O O Si Si Si O Si O Si O Si O O Si O Si Si O O O O O O O Hf Hf O O O Hf O O O Hf O Hf Hf O O O O Hf O Hf O O Hf O Hf O Hf O O Hf O Hf O O O O O O Hf O O O O Hf Hf Hf O O O O O Hf O Hf O O O Hf Hf Hf O O Hf O Hf O O O O O Mg Mg O O O O Mg O O O Mg O Zr Mg O Zr O Mg", "tags": "010101000100110001111001111100000010100001110011001100111000000011110011212111122111122221111111211112222122122221112211222111121211211221221121111111111111111111", "positions_angstrom": [[1.491, 1.993, 8.638], [2.639, 4.658, 9.788], [9.067, 2.102, 5.132], [4.651, 9.974, 12.96], [9.126, 8.83, 7.29], [3.011, 7.356, 10.05], [10.117, 4.784, 8.014], [3.852, 3.66, 6.301], [1.049, 8.034, 7.356], [5.357, 8.489, 9.867], [8.272, 7.332, 5.289], [5.706, 0.946, 7.859], [7.163, 2.084, 9.678], [0.359, 10.167, 8.708], [5.2, 6.271, 6.916], [8.322, 10.027, 5.094], [3.523, 3.583, 7.861], [0.511, 1.043, 9.473], [3.752, 5.9, 9.808], [0.415, 4.066, 12.102], [7.76, 8.179, 11.182], [2.605, 4.09, 5.389], [10.39, 8.672, 8.292], [1.186, 0.749, 10.992], [9.409, 6.214, 11.587], [8.403, 2.258, 10.721], [6.603, 9.145, 10.626], [9.821, 4.705, 11.177], [1.323, 4.971, 5.763], [8.034, 4.657, 5.486], [4.728, 7.453, 5.91], [4.507, 6.543, 8.363], [7.152, 0.854, 8.61], [3.943, 8.838, 6.206], [2.93, 5.842, 17.032], [4.949, 4.838, 6.211], [10.217, 4.742, 9.585], [9.481, 3.463, 7.31], [6.614, 1.457, 5.413], [8.233, 0.871, 7.391], [0.058, 4.29, 5.024], [7.364, 10.054, 9.526], [2.87, 6.034, 13.012], [3.806, 8.616, 9.361], [1.112, 4.947, 7.391], [1.286, 8.006, 5.744], [9.666, 1.793, 9.822], [3.354, 2.168, 10.319], [4.82, 10.1, 5.779], [6.773, 6.34, 7.177], [8.452, 3.789, 11.188], [9.984, 7.933, 9.668], [9.26, 3.594, 5.693], [5.319, 1.043, 6.269], [2.682, 3.129, 9.153], [2.257, 1.036, 15.53], [2.86, 0.739, 10.932], [9.29, 6.03, 7.374], [9.034, 8.709, 5.665], [0.013, 8.662, 5.016], [8.076, 6.075, 6.293], [2.578, 8.879, 5.355], [1.52, 6.485, 5.266], [8.101, 0.973, 5.768], [5.941, 10.021, 11.887], [3.46, 7.176, 14.008], [9.36, 7.762, 11.182], [4.098, 8.503, 13.229], [3.565, 8.89, 7.785], [4.25, 2.17, 5.873], [3.252, 9.995, 10.02], [8.394, 1.228, 11.974], [6.967, 5.518, 22.278], [7.17, 2.135, 17.263], [4.255, 5.755, 22.378], [4.6, 9.261, 18.629], [10.243, 10.407, 14.25], [6.903, 8.514, 15.5], [6.175, 3.365, 13.532], [4.371, 1.853, 22.417], [8.279, 0.404, 22.42], [5.236, 0.401, 14.135], [9.786, 4.01, 17.581], [9.574, 9.114, 18.603], [5.733, 0.428, 19.175], [7.036, 7.446, 21.591], [1.472, 3.711, 20.808], [5.333, 7.468, 22.811], [0.052, 3.636, 22.397], [3.044, 1.333, 18.336], [2.84, 9.113, 17.602], [9.724, 5.084, 15.546], [9.649, 6.882, 14.647], [1.645, 0.386, 17.211], [8.379, 1.42, 20.031], [0.24, 6.072, 17.092], [9.629, 9.226, 22.213], [0.178, 7.44, 19.131], [3.891, 5.385, 18.713], [5.094, 10.372, 16.946], [8.863, 2.316, 18.284], [8.095, 8.204, 22.984], [8.382, 6.328, 20.447], [9.245, 5.255, 21.971], [5.762, 2.102, 20.984], [4.934, 1.924, 17.954], [2.785, 2.262, 21.336], [4.965, 5.542, 20.563], [0.345, 8.909, 16.71], [2.4, 5.168, 21.815], [3.049, 0.144, 22.577], [8.554, 9.159, 20.502], [6.457, 4.024, 20.829], [2.289, 4.161, 18.973], [2.699, 6.93, 19.414], [10.316, 1.463, 17.079], [10.328, 6.915, 22.457], [4.244, 9.082, 22.047], [6.674, 6.96, 16.616], [6.877, 10.375, 16.125], [4.702, 3.803, 22.892], [5.563, 0.163, 22.537], [8.09, 3.442, 21.876], [4.973, 2.632, 16.045], [8.242, 7.207, 17.822], [9.324, 5.706, 18.724], [7.928, 4.082, 19.3], [9.456, 1.947, 21.754], [5.142, 3.747, 18.808], [0.277, 0.498, 22.365], [5.248, 7.302, 18.016], [6.911, 3.225, 15.42], [6.899, 0.262, 20.912], [1.728, 7.411, 17.595], [7.334, 5.156, 16.019], [2.948, 7.496, 22.273], [1.758, 0.366, 20.844], [3.42, 3.415, 13.409], [1.364, 6.973, 21.066], [5.869, 8.917, 20.644], [0.376, 2.084, 20.242], [0.094, 5.216, 20.359], [0.906, 8.942, 21.18], [3.403, 9.649, 20.256], [1.47, 4.346, 17.116], [10.058, 0.132, 12.338], [7.64, 1.216, 14.853], [10.157, 8.673, 12.263], [4.762, 5.432, 11.001], [0.6, 10.281, 19.077], [1.726, 4.429, 13.404], [0.982, 4.322, 15.192], [8.907, 3.353, 14.944], [2.194, 7.771, 14.887], [3.763, 1.841, 14.631], [4.791, 6.319, 14.527], [4.697, 4.786, 12.959], [6.783, 1.317, 13.103], [3.442, 0.463, 12.408], [0.248, 8.492, 14.62], [8.191, 10.108, 17.582], [9.707, 1.548, 15.182]]}, "structure_after_r2SCAN": {"cell_angstrom": [10.5, 10.5, 28.0], "elements": "O O O Si O O Si Si O O O O O O Si O O Si Si O O O Si O O Si Si Si Si O O O Si Si O O O O O O O O O Si O Si O O O O O O Si Si Si O Si O Si O Si O O Si O Si Si O O O O O O O Hf Hf O O O Hf O O O Hf O Hf Hf O O O O Hf O Hf O O Hf O Hf O Hf O O Hf O Hf O O O O O O Hf O O O O Hf Hf Hf O O O O O Hf O Hf O O O Hf Hf Hf O O Hf O Hf O O O O O Mg Mg O O O O Mg O O O Mg O Zr Mg O Zr O Mg", "tags": "010101000100110001111001111100000010100001110011001100111000000011110011212111122111122221111111211112222122122221112211222111121211211221221121111111111111111111", "positions_angstrom": [[1.491, 1.993, 8.638], [2.633, 4.701, 9.765], [9.067, 2.102, 5.132], [4.714, 10.177, 12.942], [9.126, 8.83, 7.29], [2.985, 7.408, 10.025], [10.117, 4.784, 8.014], [3.852, 3.66, 6.301], [1.049, 8.034, 7.356], [5.358, 8.515, 9.819], [8.272, 7.332, 5.289], [5.706, 0.946, 7.859], [7.163, 2.161, 9.583], [0.354, 10.168, 8.707], [5.2, 6.271, 6.916], [8.322, 10.027, 5.094], [3.523, 3.583, 7.861], [0.507, 1.051, 9.455], [3.727, 5.955, 9.778], [0.474, 4.119, 12.04], [7.726, 8.161, 11.162], [2.605, 4.09, 5.389], [10.39, 8.672, 8.292], [1.182, 0.797, 10.968], [9.466, 6.282, 11.616], [8.386, 2.354, 10.63], [6.59, 9.159, 10.616], [9.851, 4.776, 11.163], [1.323, 4.971, 5.763], [8.034, 4.657, 5.486], [4.728, 7.453, 5.91], [4.507, 6.543, 8.363], [7.152, 0.854, 8.61], [3.943, 8.838, 6.206], [2.964, 6.3, 16.819], [4.949, 4.838, 6.211], [10.246, 4.794, 9.575], [9.481, 3.463, 7.31], [6.614, 1.457, 5.413], [8.233, 0.871, 7.391], [0.058, 4.29, 5.024], [7.386, 10.086, 9.548], [2.97, 6.317, 13.154], [3.799, 8.666, 9.363], [1.112, 4.947, 7.391], [1.286, 8.006, 5.744], [9.659, 1.803, 9.795], [3.355, 2.216, 10.302], [4.82, 10.1, 5.779], [6.773, 6.34, 7.177], [8.472, 3.877, 11.112], [9.961, 7.92, 9.644], [9.26, 3.594, 5.693], [5.319, 1.043, 6.269], [2.668, 3.161, 9.148], [2.184, 1.419, 15.254], [2.85, 0.794, 10.911], [9.29, 6.03, 7.374], [9.034, 8.709, 5.665], [0.013, 8.662, 5.016], [8.076, 6.075, 6.293], [2.578, 8.879, 5.355], [1.52, 6.485, 5.266], [8.101, 0.973, 5.768], [5.915, 10.056, 11.818], [3.515, 7.463, 14.172], [9.348, 7.825, 11.168], [4.157, 8.751, 13.358], [3.565, 8.89, 7.785], [4.25, 2.17, 5.873], [3.249, 10.051, 9.999], [8.302, 1.361, 11.895], [6.962, 6.05, 22.069], [7.215, 2.629, 17.138], [4.25, 6.287, 22.168], [4.604, 9.74, 18.431], [10.208, 10.732, 14.091], [6.88, 8.911, 15.235], [6.24, 3.718, 13.395], [4.366, 2.385, 22.208], [8.274, 0.936, 22.21], [5.316, 0.735, 13.994], [9.76, 4.53, 17.362], [9.617, 9.649, 18.426], [5.712, 0.933, 18.979], [7.031, 7.978, 21.382], [1.468, 4.243, 20.599], [5.328, 8.0, 22.601], [0.047, 4.168, 22.188], [3.064, 1.912, 18.041], [2.833, 9.634, 17.417], [9.715, 5.503, 15.39], [9.628, 7.304, 14.494], [1.672, 0.888, 17.015], [8.371, 1.927, 19.831], [0.278, 6.562, 16.896], [9.624, 9.758, 22.004], [0.146, 7.965, 18.92], [3.914, 5.905, 18.513], [5.114, 10.828, 16.755], [8.928, 2.838, 18.126], [8.09, 8.736, 22.775], [8.377, 6.86, 20.237], [9.24, 5.787, 21.762], [5.757, 2.634, 20.775], [4.991, 2.43, 17.766], [2.78, 2.794, 21.126], [4.96, 6.074, 20.354], [0.331, 9.389, 16.552], [2.396, 5.7, 21.605], [3.044, 0.677, 22.368], [8.549, 9.691, 20.293], [6.452, 4.556, 20.62], [2.307, 4.687, 18.789], [2.694, 7.447, 19.192], [10.313, 1.931, 16.886], [10.323, 7.447, 22.248], [4.239, 9.614, 21.838], [6.54, 7.331, 16.283], [6.884, 10.742, 15.921], [4.697, 4.335, 22.683], [5.558, 0.695, 22.328], [8.085, 3.974, 21.667], [5.023, 3.037, 15.83], [8.137, 7.546, 17.51], [9.286, 6.241, 18.504], [7.95, 4.592, 19.12], [9.451, 2.479, 21.545], [5.175, 4.279, 18.58], [0.272, 1.03, 22.155], [5.216, 7.784, 17.783], [7.006, 3.624, 15.298], [6.894, 0.794, 20.702], [1.754, 7.894, 17.362], [7.373, 5.559, 15.748], [2.943, 8.028, 22.064], [1.753, 0.898, 20.635], [3.477, 3.687, 13.276], [1.359, 7.505, 20.856], [5.864, 9.449, 20.435], [0.33, 2.652, 19.992], [0.096, 5.751, 20.155], [0.901, 9.474, 20.971], [3.396, 10.196, 20.042], [1.502, 4.86, 16.945], [9.956, 0.293, 12.209], [7.705, 1.62, 14.737], [10.121, 8.851, 12.147], [4.747, 5.563, 10.981], [0.624, 10.841, 18.877], [1.769, 4.674, 13.312], [0.987, 4.738, 15.054], [8.966, 3.762, 14.713], [2.212, 8.114, 14.964], [3.801, 2.141, 14.52], [4.891, 6.678, 14.712], [4.746, 5.069, 12.951], [6.787, 1.759, 13.042], [3.445, 0.568, 12.376], [0.251, 8.869, 14.533], [8.16, 10.488, 17.381], [9.782, 1.958, 14.97]]}, "run_times": ["melt and quench of 2 cells with the learned potential PET-MAD, 64 runs (162 atoms): 2,016 to 4,498 s each on 4 vCPUs (AMD EPYC, Intel Xeon).", "r²SCAN relaxation, 128 runs (162 atoms): 100 to 1,011 s each on 16 vCPUs (AMD EPYC, Intel Xeon).", "HSE06 single point, 4 runs (162 atoms): 415 to 846 s each on 16 vCPUs (AMD EPYC, Intel Xeon)."]}